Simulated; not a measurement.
{"formula": "Rb6CuSi2O8", "space_group": "P-1", "property": "altermagnetism and spin splitting", "method": {"name": "r²SCAN+U (U = 3 eV on Cu)", "program": "dft", "known_error": "Its classing of a given order agreed with a second analysis for all 137 antiferromagnets in our tests, so it is as sure as the calculated order and structure."}, "notes": ["In the calculated order, spins are opposed in all of the Cu–Cu pairs at 6.46 Å and in none at 6.90 Å. The real crystal's pattern can be another.", "The remaining notes are on the crystal's structure and ground state.", "In our tests on ten oxides and oxychlorides of divalent Cu, the gap in r²SCAN with a U missed measured ones by 0.4 eV on average, and was from 1.0 too narrow to 0.4 too wide.", "r²SCAN+U can choose the wrong magnetic order, or give one to a crystal that really has none."], "structure": {"cell": {"a": 6.457, "b": 6.901, "c": 7.76, "alpha": 84.72, "beta": 87.33, "gamma": 69.86}, "sites": [["Rb", "2i", 0.1999, 0.198, 0.5212], ["Rb", "2i", 0.2755, 0.3072, 0.0482], ["Rb", "2i", 0.3444, 0.6696, 0.3349], ["Cu", "1a", 0, 0, 0], ["Si", "2i", 0.2172, 0.7477, 0.7718], ["O", "2i", 0.0095, 0.0416, 0.2465], ["O", "2i", 0.1714, 0.5466, 0.7118], ["O", "2i", 0.2445, 0.7361, 0.9861], ["O", "2i", 0.4281, 0.7827, 0.6693]], "relaxed_in": "r²SCAN+U (U = 3 eV on Cu)", "starting_structure": "a guess, made by putting other elements into another crystal's structure, and relaxing or resizing it with learned potentials"}, "values": {"is_altermagnet": false, "largest_spin_moment_within_a_sphere_μB": 0.62}, "ground_state": {"method": "r²SCAN+U", "program": "dft", "energy_above_hull_meV_per_atom": 0, "magnetic_order": "antiferromagnetic"}, "notes_on_the_results": {"notes": ["It isn't an altermagnet, since a translation takes one spin's atoms to the other's, which makes the two spins' bands the same at every k-point. None of the orders that were searched is one."]}}